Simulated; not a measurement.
{"formula": "Mg2B24C", "space_group": "P-4n2", "property": "point defect", "of": {"defect": "interstitial H"}, "method": {"name": "DD-RSH-CAM supercell at one k-point, with the atoms held where r²SCAN left them after a search in PBEsol, and corrected for its size", "program": "VASP 6.6.1, with our DFT code for the band gap and the permittivities, and pydefect 0.10.1 for the correction", "known_error": "Hydrogen's levels were 0.13 eV from measured ones on average in eight semiconductors, though in wide gaps it came out deep where a shallow state is also seen."}, "notes": ["Charges from +1 to −1 were calculated, in a supercell of 108 atoms whose images lie 10.2 Å apart. There, at one mean-value k-point, away from Γ, VASP relaxed twelve defect structures with PBEsol, and then, with r²SCAN, the best at each charge that the defect held. A relaxation stops, often at its first step in the second functional, once it is predicted to gain under 4 meV more in the first or 8 meV in the second, and that gain is counted. One that runs out of steps may have up to 50 meV left. The size correction (after Kumagai and Oba) uses a static permittivity of 10.2.", "Only its likeliest places were calculated, so a lower one may have been missed. Only the nearest neighbours are listed, so longer bonds may be left out.", "The remaining notes are on the crystal's structure and ground state.", "The gap in r²SCAN is typically 20 to 30% too narrow, by our tests."], "values": {"host_band_gap_eV": 3.5, "stable_charges": [1, 0, -1], "transition_levels": [{"charges": "+1/0", "above_valence_band_eV": 2.38, "below_conduction_band_eV": 1.13}, {"charges": "0/-1", "above_valence_band_eV": 2.76, "below_conduction_band_eV": 0.74}]}, "structure": {"cell": {"a": 8.947, "c": 5.077}, "sites": [["Mg", "2a", 0, 0, 0], ["Mg", "2c", 0, 0.5, 0.25], ["B", "8i", 0.0778, 0.2407, 0.9153], ["B", "8i", 0.0797, 0.3252, 0.5985], ["B", "8i", 0.0926, 0.7692, 0.0874], ["B", "8i", 0.0985, 0.6938, 0.4164], ["B", "8i", 0.116, 0.1283, 0.6245], ["B", "8i", 0.2354, 0.2514, 0.4149], ["C", "2b", 0, 0, 0.5]], "relaxed_in": "r²SCAN", "starting_structure": "a calculated one from the Materials Project"}, "ground_state": {"method": "r²SCAN", "program": "our DFT code", "energy_above_hull_meV_per_atom": 0, "magnetic_order": "none"}, "notes_on_the_results": {"notes": ["VASP then ran DD-RSH-CAM on three of the defect's structures and on the perfect cell, with the atoms held. Those are the states that were stable in r²SCAN or might become so, and the hybrid hasn't tested any other charge. The valence-band top is the perfect cell's highest level, moved by r²SCAN's step from its k-point to the true top, and the gap of 3.5 eV is DD-RSH-CAM's by our DFT code. DD-RSH-CAM's share of exact exchange falls from 100% at short range to 13% at long range, which is the inverse of the crystal's electronic permittivity, and is half way between at 0.3 Å.", "As the Fermi level rises through the gap, the defect's charge goes from +1 to 0, then −1. (+1/0) lies 2.38 eV above the valence-band top and 1.13 eV below the conduction-band bottom. (0/−1) lies 2.76 eV above the valence-band top and 0.74 eV below the conduction-band bottom.", "Counting from the valence-band top, the study from r²SCAN's energies, in HSE06's gap of 3.4 eV, has (+1/0) at 2.35 eV; (0/−1) at 2.87 eV. That puts (+1/0) 1.04 eV and (0/−1) 0.52 eV below HSE06's conduction-band bottom.", "At a charge of +1, it has 2 B at 1.25 Å. At a charge of 0, with one unpaired electron and 44% of the atoms' spin on one B and one H, it has 1 B at 1.26 Å. At a charge of −1, it has 1 B at 1.23 Å."]}, "run_times": {"this_property": ["Our DFT code, r²SCAN DFPT permittivity and Born charges with their ground state (54 atoms, 54 k-points, further k-points of its own for the field's response): 35 s on 16 vCPUs (AMD EPYC).", "Our DFT code, RPA@r²SCAN dielectric matrix at one q-point with its ground state (54 atoms, 2 k-points, 1,695 empty bands, 150 eV screening cutoff): 72 s on 16 vCPUs (AMD EPYC).", "Our DFT code, DD-RSH-CAM single point (54 atoms, 45 k-points): 2.6 min on 16 vCPUs (AMD EPYC).", "Our DFT code, DD-RSH-CAM's screened stand-in single point with band energies (54 atoms, 45 k-points, bands at 1 k-point): 2.9 min on 16 vCPUs (AMD EPYC).", "Our DFT code, r²SCAN single point (54 atoms, 24 k-points): 19 s on 4 vCPUs (AMD EPYC).", "Our DFT code, HSE06 single point with band energies (54 atoms, 45 k-points, bands at 1 k-point): 2.7 min on 16 vCPUs (AMD EPYC).", "Our DFT code, r²SCAN single point with band energies (54 atoms, 54 k-points, bands at 4 k-points): 11 s on 16 vCPUs (AMD EPYC).", "Our DFT code, r²SCAN DFPT Γ-point phonons, permittivity and Born charges with their ground state (54 atoms, 54 k-points, further k-points of its own for the field's response): 3.8 min on 16 vCPUs (AMD EPYC).", "pydefect, finite-size charge corrections, 14 runs: 2 to 3 s each on 4 vCPUs, summing to 34 s.", "Its runs, timed or not, include those on the perfect crystal, and the semilocal search for the defect's structures."]}}